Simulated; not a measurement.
{"material": "amorphous SiO₂/largely crystalline HfO₂ with an oxide layer of 75% Dy and 25% Ba", "family": "dipole layers between amorphous silica and largely crystalline hafnia", "design": {"dopant": "Dy", "codopant": "Ba", "share": 25}, "added_cations_1e14_per_cm2": {"Ba": 1.81, "Dy": 5.44}, "method": "Learned potentials made this structure. NEP89 quenched the two films, and PET-MAD relaxed them, and then, with every mass set to 25 u, melted the middle of the stack at 5000 K, held it at 3200 K for 4.5 ps, cooled it to 1400 K in 9 ps and then to 100 K, and relaxed it. r²SCAN in our DFT code at 500 eV (PAW, Γ point, dipole correction) then relaxed it for up to 12 steps, towards 0.12 eV/Å. Atoms tagged 0 stayed where the potentials put them, and those tagged 2 moved as one body. The undoped stacks' and crystalline oxides' values were calculated beforehand in our DFT code, with the same PAW files. A threshold shift is the vacuum step of a blank, which is the same stack with a layer of HfO₂, less this stack's. The learned potential is poor for open 4f shells, so it melted Y in place of Dy, and only the DFT relaxation tells the two apart. There Dy is trivalent, with its 4f electrons held in the core, so their levels are left out of the gap.", "check_against_measurements": "This method missed its check: for six elements, differences between mean shifts were 0.32 V off, where 0.25 was allowed and predicting no change gives 0.44. That supports a large change's direction, and not its size. The other quantities are unchecked. No measured shift was compared for Ba. Measured with Dy alone, in other stacks: about −0.25 V from a 1 nm cap, of which an unknown share reached the interface (Van Elshocht et al., Journal of Vacuum Science and Technology B 27, 209, 2009).", "limits": "There is no silicon channel, gate metal or fixed charge, and the layer was put at the interface by hand. The potentials have no explicit long-range electrostatics. PET-MAD's energies favour large dipoles more than r²SCAN's do, so it probably exaggerates differences between layers. The slab's free faces can set its gap. The melt's height is fixed by an assumed volume for each oxide, which the added thickness mostly repeats.", "note": "This is one small glass. Its step scatters from glass to glass by 0.6 to 1.2 V, depending on the layer, so only the mean of many is a prediction. A state's shares are as our DFT code divides it among the atoms, and another division would give other shares.", "caution": "Some of these results are doubtful; see the notes after them.", "zero_of_the_shifts": "The blank only adds HfO₂ to HfO₂, which should shift nothing, yet its vacuum step lies 0.26 ± 0.05 V from that of the stack with no layer, for an unknown cause. So the zero of these shifts is unsure by about that much, and those from the blank were mostly more negative than the measured ones.", "threshold_shift_of_all_cells_V": {"mean": -0.667, "standard_error": 0.075, "cells": 128, "mean_from_the_stack_with_no_layer": -0.402}, "r2SCAN": {"vacuum_step_hafnia_less_silica_eV": -0.524, "slab_gap_eV": 4.262, "highest_filled_state_shares": {"Si": 0.0, "O": 0.95, "Hf": 0.05, "Dy": 0.0, "Ba": 0.0}, "lowest_empty_state_shares": {"Si": 0.07, "O": 0.63, "Hf": 0.14, "Dy": 0.07, "Ba": 0.09}, "threshold_shift_V": -0.984, "largest_force_left_eV_per_angstrom": 0.115, "dopants": {"Ba": {"effective_coordination_number": 4.56, "oxygen_bond_angstrom": 2.672, "share_of_its_oxygens_on_Si": 1.0, "share_of_its_oxygens_on_Hf": 0.27}, "Dy": {"effective_coordination_number": 5.23, "oxygen_bond_angstrom": 2.275, "share_of_its_oxygens_on_Si": 0.55, "share_of_its_oxygens_on_Hf": 0.59}}, "Si_O_Si_bridges": 38, "oxygens_on_one_Si": 20, "O_O_bonds": 0}, "structure_from_the_learned_potentials": {"cell_angstrom": [10.5, 10.5, 30.0], "elements": "Si O O O O O O Si O Si O O Si O Si Si O O O O O O O Si O Si Si Si O Si O O Si O Si O O O Si Si O O O O O O Si Si O O O O O O Si Si O O O O O Si Si O O O O Si O Si O Si O Hf Hf O Hf Hf Hf O O Hf Hf O O Hf Hf O Hf O O O O O O O Hf O Hf Hf O O O Hf O O O O O O Hf O O Hf O O O Hf O O O Hf O O O Hf O Hf O O O O O O O Hf Hf O Hf Hf O O O O Dy O O Ba Ba Dy O Dy O O Dy O O O O Dy Dy O O", "tags": "0001010101010001011001101010100111000001011010011110001100101100101111101222212122212212112121222111122122112211111112222221122111212121122121111111111111111111111", "positions_angstrom": [[4.192, 7.309, 6.583], [10.113, 2.678, 7.259], [5.676, 0.878, 5.461], [3.658, 3.407, 10.444], [7.445, 2.252, 6.967], [1.085, 6.723, 17.161], [2.158, 2.069, 6.738], [2.361, 5.658, 16.978], [2.629, 6.923, 6.356], [4.178, 7.833, 15.578], [1.363, 6.406, 8.684], [2.27, 5.772, 11.071], [7.486, 5.762, 8.918], [6.693, 7.176, 8.804], [5.198, 10.013, 6.28], [8.707, 0.281, 10.084], [8.448, 8.192, 6.717], [7.732, 5.168, 10.379], [9.321, 8.495, 12.033], [10.499, 6.681, 6.316], [5.989, 3.708, 5.593], [7.19, 1.634, 13.832], [1.191, 8.169, 10.655], [3.377, 1.341, 7.533], [6.066, 9.396, 18.266], [1.363, 6.176, 7.056], [7.338, 7.417, 15.401], [5.959, 2.256, 6.343], [4.104, 4.908, 12.539], [1.162, 3.162, 7.419], [6.44, 9.789, 7.301], [8.548, 5.122, 12.761], [1.091, 6.594, 10.245], [10.27, 10.438, 10.483], [8.837, 1.728, 7.564], [5.156, 6.067, 6.224], [8.263, 9.516, 9.12], [6.666, 4.734, 7.963], [5.213, 7.354, 9.421], [0.267, 2.834, 12.142], [4.788, 8.552, 5.677], [8.436, 7.847, 16.548], [4.704, 5.869, 10.015], [4.737, 2.256, 7.443], [7.695, 0.274, 11.3], [1.644, 3.34, 8.975], [6.424, 5.077, 6.369], [8.822, 1.726, 14.152], [9.827, 1.716, 12.853], [4.568, 1.546, 14.497], [9.824, 3.543, 11.009], [8.926, 6.031, 8.234], [8.643, 1.626, 9.171], [3.774, 10.405, 6.949], [5.934, 0.638, 14.368], [9.093, 4.968, 11.264], [4.245, 7.67, 8.181], [7.83, 5.786, 5.869], [5.29, 8.354, 10.679], [1.404, 4.589, 6.733], [0.979, 9.588, 12.803], [0.147, 9.197, 11.467], [8.938, 6.659, 6.724], [8.978, 0.225, 6.952], [0.718, 3.991, 13.199], [2.813, 1.052, 9.031], [10.182, 6.077, 10.795], [2.432, 2.409, 10.002], [1.555, 2.104, 11.346], [3.756, 4.969, 10.972], [7.808, 8.244, 14.1], [8.029, 9.513, 7.509], [7.503, 5.804, 15.109], [9.654, 1.454, 24.112], [4.406, 9.288, 23.011], [0.907, 7.849, 24.536], [6.154, 1.453, 24.113], [9.671, 10.068, 20.105], [9.654, 6.704, 24.111], [7.906, 2.31, 17.108], [2.656, 8.171, 22.719], [7.903, 9.291, 23.014], [2.655, 6.701, 24.108], [4.58, 4.324, 20.719], [0.901, 5.408, 24.478], [0.905, 4.037, 23.01], [8.228, 4.062, 17.819], [7.9, 5.41, 24.485], [2.53, 10.254, 20.196], [3.045, 1.964, 19.821], [7.906, 2.603, 24.538], [3.475, 6.938, 16.848], [6.155, 2.923, 22.723], [2.602, 8.156, 19.369], [7.906, 7.852, 24.539], [4.404, 7.849, 24.537], [7.903, 4.04, 23.012], [9.803, 3.592, 18.957], [9.686, 7.033, 17.94], [4.909, 2.66, 19.381], [7.973, 9.231, 20.847], [2.655, 2.921, 22.717], [4.402, 2.6, 24.537], [2.09, 8.625, 17.456], [7.9, 0.161, 24.487], [9.643, 0.202, 22.527], [2.458, 4.821, 18.387], [9.437, 5.24, 16.72], [0.907, 2.599, 24.536], [2.65, 0.197, 22.526], [1.324, 2.815, 19.073], [10.377, 8.927, 18.479], [4.286, 9.609, 20.898], [6.716, 0.713, 17.716], [6.329, 0.14, 15.84], [0.9, 9.365, 20.95], [2.572, 10.435, 18.187], [0.905, 9.287, 23.01], [9.653, 8.175, 22.723], [6.15, 0.2, 22.527], [0.901, 0.158, 24.48], [4.404, 4.038, 23.01], [2.651, 5.446, 22.525], [4.889, 1.988, 17.49], [6.28, 4.177, 18.662], [6.155, 6.701, 24.112], [6.149, 5.45, 22.525], [6.067, 9.144, 20.135], [1.38, 2.142, 17.178], [1.034, 4.166, 20.817], [4.405, 0.158, 24.482], [8.564, 0.269, 18.552], [6.156, 8.174, 22.723], [0.488, 1.1, 19.66], [9.642, 5.45, 22.526], [6.278, 5.393, 20.337], [9.703, 5.018, 20.462], [9.654, 2.925, 22.723], [2.655, 1.452, 24.11], [9.423, 5.114, 14.587], [4.404, 5.407, 24.481], [5.644, 7.195, 20.068], [7.871, 4.268, 20.961], [9.01, 3.177, 14.835], [7.127, 8.887, 12.023], [0.233, 6.614, 14.279], [3.605, 9.284, 16.059], [3.447, 9.542, 12.214], [5.87, 3.991, 14.098], [10.042, 8.818, 14.341], [2.496, 4.83, 15.631], [2.398, 6.18, 20.291], [6.092, 1.191, 19.703], [5.687, 9.961, 13.291], [3.326, 1.069, 16.387], [9.277, 0.459, 15.048], [8.311, 5.955, 19.068], [3.538, 7.402, 14.168], [5.76, 7.613, 15.718], [10.187, 0.608, 17.071], [2.171, 5.658, 13.641], [0.839, 9.512, 16.081], [0.254, 6.532, 19.769]]}, "structure_after_r2SCAN": {"cell_angstrom": [10.5, 10.5, 30.0], "elements": "Si O O O O O O Si O Si O O Si O Si Si O O O O O O O Si O Si Si Si O Si O O Si O Si O O O Si Si O O O O O O Si Si O O O O O O Si Si O O O O O Si Si O O O O Si O Si O Si O Hf Hf O Hf Hf Hf O O Hf Hf O O Hf Hf O Hf O O O O O O O Hf O Hf Hf O O O Hf O O O O O O Hf O O Hf O O O Hf O O O Hf O O O Hf O Hf O O O O O O O Hf Hf O Hf Hf O O O O Dy O O Ba Ba Dy O Dy O O Dy O O O O Dy Dy O O", "tags": "0001010101010001011001101010100111000001011010011110001100101100101111101222212122212212112121222111122122112211111112222221122111212121122121111111111111111111111", "positions_angstrom": [[4.192, 7.309, 6.583], [10.113, 2.678, 7.259], [5.676, 0.878, 5.461], [3.732, 3.381, 10.342], [7.445, 2.252, 6.967], [1.374, 6.547, 17.081], [2.158, 2.069, 6.738], [2.645, 5.494, 16.907], [2.629, 6.923, 6.356], [4.452, 7.684, 15.525], [1.363, 6.406, 8.684], [2.332, 5.706, 11.042], [7.486, 5.762, 8.918], [6.693, 7.176, 8.804], [5.198, 10.013, 6.28], [8.771, 0.27, 10.071], [8.448, 8.192, 6.717], [7.781, 5.155, 10.372], [9.452, 8.486, 11.966], [10.499, 6.681, 6.316], [5.989, 3.708, 5.593], [7.386, 1.496, 13.809], [1.306, 8.145, 10.651], [3.377, 1.341, 7.533], [6.418, 9.171, 18.192], [1.363, 6.176, 7.056], [7.588, 7.264, 15.346], [5.959, 2.256, 6.343], [4.221, 4.818, 12.456], [1.162, 3.162, 7.419], [6.44, 9.789, 7.301], [8.634, 5.054, 12.739], [1.158, 6.574, 10.254], [10.354, 10.422, 10.397], [8.837, 1.728, 7.564], [5.156, 6.067, 6.224], [8.263, 9.516, 9.12], [6.666, 4.734, 7.963], [5.213, 7.354, 9.421], [0.341, 2.815, 12.122], [4.788, 8.552, 5.677], [8.744, 7.706, 16.433], [4.747, 5.849, 9.967], [4.737, 2.256, 7.443], [7.814, 0.233, 11.327], [1.644, 3.34, 8.975], [6.424, 5.077, 6.369], [8.999, 1.621, 14.158], [9.953, 1.669, 12.826], [4.775, 1.43, 14.429], [9.898, 3.517, 10.983], [8.926, 6.031, 8.234], [8.643, 1.626, 9.171], [3.774, 10.405, 6.949], [6.131, 0.519, 14.338], [9.162, 4.942, 11.233], [4.245, 7.67, 8.181], [7.83, 5.786, 5.869], [5.313, 8.335, 10.685], [1.404, 4.589, 6.733], [1.079, 9.623, 12.753], [0.267, 9.211, 11.418], [8.938, 6.659, 6.724], [8.978, 0.225, 6.952], [0.769, 3.966, 13.2], [2.813, 1.052, 9.031], [10.239, 6.063, 10.786], [2.47, 2.41, 9.976], [1.645, 2.131, 11.35], [3.823, 4.921, 10.911], [8.001, 8.073, 14.015], [8.029, 9.513, 7.509], [7.725, 5.647, 15.104], [10.013, 1.231, 24.006], [4.765, 9.065, 22.905], [1.266, 7.626, 24.43], [6.514, 1.23, 24.007], [10.008, 9.87, 20.033], [10.013, 6.481, 24.005], [8.311, 2.039, 17.092], [3.015, 7.948, 22.613], [8.263, 9.068, 22.908], [3.014, 6.478, 24.002], [4.925, 4.117, 20.62], [1.261, 5.185, 24.372], [1.264, 3.814, 22.904], [8.554, 3.85, 17.678], [8.259, 5.187, 24.379], [2.894, 10.032, 20.106], [3.376, 1.742, 19.742], [8.265, 2.38, 24.432], [3.755, 6.763, 16.764], [6.514, 2.7, 22.617], [2.939, 7.971, 19.264], [8.265, 7.629, 24.433], [4.763, 7.626, 24.431], [8.262, 3.817, 22.906], [10.155, 3.425, 18.814], [9.984, 6.856, 17.852], [5.242, 2.442, 19.322], [8.334, 8.978, 20.761], [3.014, 2.698, 22.612], [4.762, 2.377, 24.431], [2.339, 8.467, 17.372], [8.259, -0.062, 24.381], [10.002, -0.022, 22.421], [2.788, 4.658, 18.305], [9.759, 5.099, 16.614], [1.266, 2.376, 24.43], [3.009, -0.026, 22.42], [1.653, 2.617, 18.998], [10.729, 8.732, 18.377], [4.642, 9.378, 20.795], [7.029, 0.499, 17.669], [6.531, -0.002, 15.793], [1.254, 9.177, 20.848], [2.824, 10.261, 18.099], [1.264, 9.064, 22.904], [10.013, 7.952, 22.617], [6.509, -0.023, 22.421], [1.261, -0.065, 24.374], [4.764, 3.815, 22.904], [3.01, 5.223, 22.419], [5.205, 1.78, 17.442], [6.643, 3.925, 18.571], [6.514, 6.478, 24.006], [6.508, 5.226, 22.419], [6.428, 8.911, 20.058], [1.708, 1.988, 17.094], [1.375, 3.958, 20.71], [4.764, -0.065, 24.376], [8.877, -0.0, 18.491], [6.515, 7.951, 22.617], [0.767, 0.929, 19.536], [10.002, 5.227, 22.42], [6.637, 5.167, 20.23], [10.044, 4.813, 20.346], [10.014, 2.702, 22.617], [3.014, 1.228, 24.004], [9.671, 5.012, 14.519], [4.764, 5.184, 24.375], [6.003, 6.97, 19.982], [8.225, 4.047, 20.858], [9.12, 3.096, 14.809], [7.258, 8.795, 11.968], [0.448, 6.547, 14.19], [3.851, 9.133, 15.962], [3.572, 9.445, 12.36], [6.199, 3.909, 13.827], [10.204, 8.717, 14.296], [2.701, 4.677, 15.546], [2.736, 5.992, 20.202], [6.421, 0.972, 19.642], [5.886, 9.829, 13.277], [3.606, 0.926, 16.332], [9.516, 0.36, 15.019], [8.632, 5.74, 18.967], [3.817, 7.247, 14.109], [6.024, 7.483, 15.704], [10.498, 0.451, 17.041], [2.378, 5.572, 13.617], [1.088, 9.355, 15.979], [0.586, 6.333, 19.66]]}, "notes_on_the_results": {"known_limit": "Where our DFT code holds a lanthanide's 4f shell in the core, it uses pslibrary's PAW files with an added f projector. That projector was set by agreement with VASP, so a repeat in VASP isn't wholly independent. "}, "run_times": ["melt and quench of 2 cells with the learned potential PET-MAD, 64 runs (163 atoms): 2,041 to 4,757 s each on 4 vCPUs (AMD EPYC, Intel Xeon).", "r²SCAN relaxation in our DFT code, 128 runs (163 atoms): 119 to 1,450 s each on 16 vCPUs (AMD EPYC, Intel Xeon).", "HSE06 single point in our DFT code, 4 runs (163 atoms): 458 to 1,595 s each on 16 vCPUs (AMD EPYC, Intel Xeon)."]}